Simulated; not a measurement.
{"step": "CH3C(CH)NCCH3* → CH3C(CH)N* + CH3C*", "face": "CoSi₂(111)", "about": "Part of a network of reactions for the thermal atomic layer deposition of CoSi2 on itself. The slab was cut from the crystal at rev-vdW-DF2's lattice (a = 5.349 Å), and is 10.7 Å thick, with its lowest 50% of atoms held and Si outermost. In rev-vdW-DF2 it had the lowest surface energy of 18 endings of 9 low-index faces that aren't polar, each in its smallest cell, at chemical potentials midway between those of the film's equilibria with its two neighbouring solids. In rev-vdW-DF2's tests of this slab with Cl, CO and an adatom, a finer k-mesh than the energies' moved an energy of adsorption by up to 0.02 eV (1.6%), a wider cell (where the site was the same) by 0.01 eV (1.2%), and more held layers by 0.09 eV (7.5%), where the percentages are of those energies' mean size.", "method": "Plane-wave PAW DFT in our DFT code. rev-vdW-DF2 made the structures and vibrations, from starts that learned potentials proposed, and r²SCAN+rVV10, optB88-vdW and RPBE are single points on those structures. optB88-vdW is close kin to rev-vdW-DF2, so their agreement shows little, and RPBE has no dispersion, so it binds large fragments too weakly. A star marks what is adsorbed. Each fragment is alone in its cell on a clean face, where a film that grows is crowded and rough. Energies are electronic, with no zero-point energy unless they say so. The slab is Co36Si72, with its lowest 54 atoms held, in a cell of 1.12 nm² by 27.5 Å, with a dipole correction. Its k-mesh is 2×2 shifted for structures and 3×3 shifted for energies, which are extrapolated from a Gaussian smearing of 0.2 eV. Each energy had a search for lower electronic states. rev-vdW-DF2's also tested for a magnet, and the other methods have spin only where it found one. Wavenumbers are with the slab held still, so by the reduced mass the stretch of a bond to one of its atoms is too low, by up to about half where that atom is much the lighter. Reactants and products are each at their lowest found, and apart, from runs that aren't among those timed here. Atoms count as bonded within 1.22 times the sum of their covalent radii plus 0.1 Å, and hollows of different stacking aren't told apart.", "search": "The learned potential PET-MAD began 18 scans and 40 guesses with the bonds half made, and refined the lowest, which it also tried at 24 other places. Another learned potential climbed from 32 copies of the lowest tops. DFT tried 2 of the lowest paths, and a lower one may exist. Moves between sites and conformers are taken to be faster than the step. One calculator jumped between all these structures, which is the likely cause of any warning on its trajectory's energy.", "known_errors": ["Against 15 barriers of small molecules on Ru, Rh, Ir and NiAl, derived from measurements (three are those of functionals that match molecular beams, one of them RPBE), the mean absolute error was 0.41 eV (46% of the mean size) in rev-vdW-DF2, 0.50 (55%) in r²SCAN+rVV10, 0.35 (39%) in optB88-vdW and 0.16 (18%) in RPBE. On average rev-vdW-DF2 put the 7 from the gas 0.56 eV (77%) too low, the 5 splittings on the surface 0.29 eV (31%) too low and the 3 recombinations 0.28 eV (22%) too high. In rev-vdW-DF2, 29 differences between them of over 0.2 eV (0.87 on average) were 58% off, and 86% had the right sign. So rev-vdW-DF2 missed our pass mark (0.2 eV and 25%, with differences under 50% off and 85% right in sign). RPBE met it. Trends between faces are barely tested. No measured case had a halogen, a precursor or a large ligand, or was on Mo or a silicide.", "A random 162 steps were searched again on PET-MAD alone, about three times as hard and from another seed. In rev-vdW-DF2 its top was over 0.1 eV lower (about 14% of a typical barrier) in 24, and that much higher in 11. Only 10 of the lower ones were converged saddles that lead to the products, and those were at most 0.5 eV lower.", "As a test of the program alone, VASP made r²SCAN+rVV10 single points on the same structures for 1099 steps of smaller fragments without spin. Its barriers differed from our DFT code's by a mean 0.004 eV (0.6% of their mean size), and by at most 0.03."], "outcome": "The top is a saddle that was converged on DFT's forces, with a negative curvature along its mode. DFT relaxations from its two sides gave the structures before and after it. Those could stop at 0.05 eV/Å, so either may be a shelf and no true minimum.", "top_above_the_reactants_eV": {"rev-vdW-DF2": 0.94, "r²SCAN+rVV10": 0.96, "optB88-vdW": 0.87, "RPBE": 0.84, "range": "0.12 eV, 13% of their mean size (0.09 eV without RPBE)"}, "reaction_energy_eV": {"rev-vdW-DF2": 0.3, "r²SCAN+rVV10": 0.16, "optB88-vdW": 0.26, "RPBE": 0.13, "range": "0.17 eV, 80% of their mean size (0.14 eV without RPBE)", "signs": "agree"}, "rates": {"about": "By transition-state theory, at kT/h over the highest in free energy of the top and the two sides, with no tunnelling, diffusion or count of equivalent paths. Where two fragments meet, a constant is per site, and is to be multiplied by both coverages. The adsorbate's atoms vibrate harmonically on a rigid slab, with imaginary modes and those under 50 cm⁻¹ raised to that, which understates the entropy of what is loosely bound.", "°C": [200, 300, 400], "forward": {"rev-vdW-DF2_zero_point_change_to_the_top_eV": -0.07, "rev-vdW-DF2_prefactor_over_the_top_at_300_°C_per_s": "1.7e+13", "log10_rate_constant_per_s": {"rev-vdW-DF2": [3.9, 5.6, 6.8], "r²SCAN+rVV10": [3.8, 5.5, 6.7], "optB88-vdW": [4.6, 6.2, 7.3], "RPBE": [5.0, 6.5, 7.6], "range": [1.2, 1.0, 0.9], "range_without_RPBE": [0.8, 0.7, 0.6]}}, "backward": {"rev-vdW-DF2_zero_point_change_to_the_top_eV": -0.01, "rev-vdW-DF2_prefactor_over_the_top_at_300_°C_per_s": "1.2e+12", "log10_rate_constant_per_s": {"rev-vdW-DF2": [5.4, 6.5, 7.4], "r²SCAN+rVV10": [3.8, 5.2, 6.3], "optB88-vdW": [5.6, 6.8, 7.6], "RPBE": [4.7, 6.0, 6.9], "range": [1.8, 1.6, 1.3], "range_without_RPBE": [1.8, 1.6, 1.3]}}}, "in_rev-vdW-DF2": {"apart": {"CH3C(CH)NCCH3*": "C to 1 Co and 1 Si (×2); N to 1 Si", "CH3C(CH)N*": "C to 1 Co and 1 Si; N to 1 Co and 1 Si", "CH3C*": "C to 1 Co and 1 Si"}, "along_the_path": {"before": {"eV_against_the_top_on_the_structures_mesh": -0.95, "parting_N8–C9_Å": 1.47, "bonded": "C to 1 Co and 1 Si (×2); N to 1 Si"}, "top": {"eV_against_the_top_on_the_structures_mesh": 0.0, "parting_N8–C9_Å": 2.27, "bonded": "C to 1 Co and 1 Si (×2); N to 1 Si"}, "after": {"eV_against_the_top_on_the_structures_mesh": -0.15, "parting_N8–C9_Å": 2.9, "bonded": "C to 1 Co and 1 Si (×2); N to 1 Si"}}, "at_the_top": {"bonds_to_the_slab_Å": {"C1–Si(s)": [1.9], "C1–Co(s)": [2.05], "N8–Si(s)": [1.78], "C9–Co(s)": [1.84], "C9–Si(s)": [1.89]}, "own_bonds_Å": {"C1–C3": 1.47, "C3–C4": 1.51, "C3–N8": 1.3, "C9–C10": 1.48}, "bader_charge_e": -2.21, "bader_charges_e": {"C1": -0.82, "C3": 0.62, "C4": 0.01, "N8": -1.44, "C9": -0.8, "C10": 0.04}, "work_function_eV": {"clean": 5.15, "with_it": 4.47}, "d_band_centre_of_the_bonded_atoms_when_clean_eV": -1.26, "largest_move_of_a_slab_atom_Å": 0.2, "wavenumbers_cm-1": "194i 102 116 143 173 181 254 272 298 333 401 430 446 541 637 685 794 886 916 975 995 1001 1119 1135 1228 1324 1338 1371 1407 1417 1429 1480 2878 2928 2941 2956 2990 2996 3042", "structure_Å": "C1 0.00 0.00 1.24; H2 0.38 -0.89 1.78; C3 -0.34 1.13 2.11; C4 -1.04 0.85 3.41; H5 -0.67 -0.09 3.86; H6 -0.91 1.68 4.12; H7 -2.11 0.70 3.22; N8 -0.14 2.37 1.74; C9 -1.95 3.59 1.15; C10 -2.10 4.29 2.44; H11 -1.19 4.83 2.73; H12 -2.92 5.02 2.33; H13 -2.38 3.61 3.26; Co(s) 0.63 0.48 -0.65; Si(s) -1.35 -0.59 0.05; Si(s) 0.54 2.67 0.13; Co(s) -1.33 3.88 -0.56; Si(s) -3.26 2.62 0.18"}}, "run_times": ["a search for a fragment's poses with the learned potential PET-MAD (121 atoms): 1,169 s on 16 vCPUs (Intel Xeon).", "a search for a step's saddles with the learned potential PET-MAD (121 atoms): 1,269 s on 16 vCPUs (AMD EPYC).", "rev-vdW-DF2 search for a saddle and its ends in our DFT code, with the learned potential PET-MAD choosing the steps (121 atoms): 2,687 s on 16 vCPUs (Intel Xeon).", "rev-vdW-DF2 relaxation of a slab in our DFT code (108 atoms): 32 s on 16 vCPUs (AMD EPYC).", "rev-vdW-DF2 single point on a slab in our DFT code, with a search for lower electronic states, 3 runs (108 to 121 atoms): 19 to 322 s each on 16 vCPUs (AMD EPYC).", "r²SCAN+rVV10 single point on a slab in our DFT code, with a search for lower electronic states, 2 runs (108 to 121 atoms): 115 to 739 s each on 16 vCPUs (AMD EPYC, Intel Xeon).", "optB88-vdW single point on a slab in our DFT code, with a search for lower electronic states, 2 runs (108 to 121 atoms): 45 to 54 s each on 16 vCPUs (AMD EPYC).", "RPBE single point on a slab in our DFT code, with a search for lower electronic states, 2 runs (108 to 121 atoms): 34 to 88 s each on 16 vCPUs (AMD EPYC, Intel Xeon).", "searches for saddles and their ends with a learned potential, and not DFT (121 atoms): 20 s on one shared H100.", "rev-vdW-DF2 force constants of an adsorbate by finite differences in our DFT code, 3 runs (121 atoms): 558 to 691 s each on 16 vCPUs (AMD EPYC, Intel Xeon)."]}